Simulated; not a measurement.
{"formula": "Mn5CuAl6", "space_group": "Cmmm", "property": "magnetocrystalline anisotropy and orbital moments", "method": {"name": "r²SCAN with spin–orbit coupling, in the projected form, by second variation, summed by tetrahedra", "program": "dft", "known_error": "On 20 ferromagnetic metals in our tests, given their measured structures and orders, it had the measured easy direction for 16 and the anisotropy constant within a factor of two for 10, but another order can reverse its sign. r²SCAN has no unique form for spins that can tilt. On 60 random magnets with small cells, in the DFT code but with smearing, older PAW data and coarser k-meshes, the spin–orbit part in its multicollinear form, which we trust less, differed from the projected form's by a median of 21%, and had the other sign for 6. In the projected form, second variation came within 10% of self-consistent runs for 56 of the 58 of those that had both."}, "notes": ["The anisotropy is for 0 K, and includes the dipolar energy. We haven't tested the orbital moments against measurements.", "The remaining notes are on the crystal's structure and ground state.", "r²SCAN can give a metal moments that are too large, or that the real one lacks, and can choose the wrong order.", "r²SCAN's large moments on Mn made several metals' volumes over 5% too large in our tests."], "caution": "The crystal's structure or ground state is in some doubt; see the notes after the results.", "values": {"anisotropy_constant_MJ_per_m3": 0.085, "anisotropy_energy_meV_per_magnetic_atom": 0.017, "easy_axis": "a", "hard_axis": "b", "direction_is_clear_of_the_k_point_error": true, "spin_magnetisation_T": 0.2, "orbital_moments_μB": {"spins along a": {"Mn1": 0.012, "Mn2": 0.011, "Mn3": 0.014, "Cu": 0.004}, "spins along c": {"Mn1": 0.016, "Mn2": 0.016, "Mn3": 0.017, "Cu": 0.004}}}, "structure": {"cell": {"a": 3.929, "b": 11.85, "c": 7.086}, "sites": [["Mn", "2a", 0, 0, 0], ["Mn", "4i", 0, 0.3346, 0], ["Mn", "4j", 0, 0.3316, 0.5], ["Cu", "2d", 0, 0, 0.5], ["Al", "4l", 0, 0.5, 0.2537], ["Al", "8n", 0, 0.167, 0.2504]], "relaxed_in": "r²SCAN", "starting_structure": "a calculated one from the Alexandria database"}, "ground_state": {"method": "r²SCAN", "program": "dft", "energy_above_hull_meV_per_atom": 11, "magnetic_order": "ferrimagnetic"}, "notes_on_the_results": {"notes": ["In the calculated order, spins are parallel out to 2.81 Å, and opposed in all of the Mn2–Mn3 pairs at 3.54 Å and in none of the Mn2–Mn2 pairs at 3.93 Å. An element's sites are numbered as they come in the structure. The real crystal's pattern can be another.", "Spin–orbit coupling is added to the collinear state by second variation. In r²SCAN the spin moments within atomic spheres are Mn1 3.25, Mn2 3.09, Mn3 −3.19, Al1 −0.03 μB.", "The easiest direction is a. Spins along c cost 0.0174 meV per magnetic atom more, and along b, the hardest, 0.0186. The barrier between the first two is K = 0.085 MJ/m³, to within about 0.002 from the k-points and how they are summed.", "In meV per magnetic atom, the energy along c less that along a is made of −0.115 from spin–orbit coupling in second variation with smearing, −0.001 from removing the smearing and +0.133 from the dipolar fields between the atoms (without a sample's shape). Half the change in each element's spin–orbit energy is Mn −0.111, Cu −0.005, Al +0.001. That splits what two elements cause together equally between them, and would add up to the first part if second order were exact.", "Orbital moments are means over a site's atoms, projected on orthogonalised (Löwdin) atomic orbitals, in second variation, and positive where parallel to the atom's spin.", "The anisotropy field 2|K|/M would be 1.06 T and the hardness 1.63, but no field, magnetic hardness or energy product is given as a value where μ₀M is under 0.2 T.", "The dipolar part is summed over the spin density of the run without spin–orbit coupling. It leaves out each atom's field on itself, taking an atom to be all the points that lie nearest to it. With touching spheres as the atoms, it would be +0.132 meV per magnetic atom, in place of +0.133.", "In its projected form, r²SCAN sees the spin density only along the direction that is being tested, so a tilt of the spins away from that direction has no exchange field.", "The finest k-mesh has 2,400 points. The directions' energies are summed on it by tetrahedra, which have no smearing but converge more slowly with the k-mesh. The density, the spin and orbital moments and the elements' shares have a Gaussian smearing of 0.1 eV. The PAW data and the cutoff, of 528 eV, are the defaults of the DFT code.", "The remaining notes are on the crystal's structure and ground state.", "The crystal's relaxation moved far from the starting structure."]}, "run_times": {"this_property": ["r²SCAN single point (12 atoms, 300 k-points, spin-polarised): 20 s on 4 vCPUs (Intel Xeon).", "NumPy and SciPy, dipolar sum over the spin density: 5 s on 4 vCPUs (Intel Xeon).", "r²SCAN single point with force-theorem magnetic anisotropy, continued from the converged state (12 atoms, 300 k-points, 2,400-point k-mesh for the non-self-consistent bands, spin-polarised): 2.9 min on 4 vCPUs (Intel Xeon).", "Together these used 13 vCPU-minutes."]}}